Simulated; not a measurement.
{"formula": "Rb3Sc3US8", "space_group": "R-3m", "property": "orbital make-up of the electronic states", "method": {"name": "r²SCAN+rVV10, with Löwdin's projections of the states", "program": "our DFT code", "known_error": "In our tests on 61 crystals, our DFT code and VASP agreed within 0.05 eV on a centre and 1 point on a share nine times in ten, but another choice of orbitals often changes a share by 10 to 60% of itself, and typically moves a centre by 0.1 eV, or by 0.3 for an early metal's d and 0.7 for a metal's p."}, "notes": ["Our DFT code projects the states on free atoms' orbitals, made orthogonal by Löwdin's method, and our own script averages over energy, so counts and shares are approximate.", "A shell's centre is the mean energy of the middle 80% of its filled states, over all its element's atoms, and its marks are the means around their 10% and 90% points. Its count includes its share of the bonds, so a formally empty shell has one too.", "Energies are from the valence-band top, and states are counted down to −12 eV, or −17 for Rb 4p, Sc 3d, U 6d and S 3p. A shell may have gaps between its marks, so its centre is a mean and needn't be a level. Weight in a distant band can pull a mark far out, and the centre too.", "In reality the 5f states of U are much changed by spin–orbit coupling and by correlation, which are left out, so their figures are only a rough guide.", "The shares of the highest filled and the lowest empty state are means over any states that are degenerate with them. Those within 0.3 eV can differ, since a flatter band nearby can outweigh that state.", "The rest of the states lies in shells that aren't named, such as most elements' outer s, or in no orbital, as between the atoms. Most metals' empty p shells aren't projected on, so their neighbours' counts and shares take in part of that weight.", "The d shells of Sc and U are wide enough to take in part of the neighbours' states, so their weight in the filled states can be too high.", "These states are calculated without spin–orbit coupling, which would split Rb 4p.", "The remaining notes are on the crystal's structure and ground state.", "A partly filled 5f shell has several states in r²SCAN, and a calculation can end in one that is up to 0.1 eV per atom above the lowest, with another gap and another ranking of the magnetic orders.", "The ground state's moments on uranium are the spins alone, without the orbital moments that spin–orbit coupling brings. The real moments on uranium, and their order, may be quite different, or they may vanish.", "r²SCAN puts the filled 5f levels of uranium too high and the empty ones too low, so the real gap may be much wider than r²SCAN's.", "r²SCAN+rVV10 can choose the wrong magnetic order, or give one to a crystal that really has none."], "caution": "The crystal's structure or ground state is in some doubt; see the notes after the results.", "values": {"filled_shells": {"Rb 4p": {"electrons_per_atom": 6.0, "centre_eV": -11.57, "lower_mark_eV": -12.3, "upper_mark_eV": -11.3}, "Sc 3d": {"electrons_per_atom": 1.6, "centre_eV": null, "lower_mark_eV": null, "upper_mark_eV": -2.2}, "U 6d": {"electrons_per_atom": 2.4, "centre_eV": null, "lower_mark_eV": null, "upper_mark_eV": -2.6}, "U 5f": {"electrons_per_atom": 2.9, "centre_eV": -0.76, "lower_mark_eV": -2.7, "upper_mark_eV": 0.0}, "S 3p": {"electrons_per_atom": 4.8, "centre_eV": -2.9, "lower_mark_eV": -4.1, "upper_mark_eV": -1.8}}, "shares_within_0.3_eV_of_the_valence_band_top_percent": {"U 5f": 88, "S 3p": 8, "Sc 3d": 3, "the rest": 1}, "shares_within_0.3_eV_of_the_conduction_band_bottom_percent": {"U 5f": 67, "Sc 3d": 17, "S 3p": 9, "U 6d": 2, "the rest": 5}, "shares_of_the_highest_filled_state_percent": {"U 5f": 87, "S 3p": 10, "Sc 3d": 2, "the rest": 1}, "shares_of_the_lowest_empty_state_percent": {"U 5f": 71, "Sc 3d": 19, "S 3p": 6, "U 6d": 1, "the rest": 3}}, "structure": {"cell": {"a": 7.686, "c": 22.988}, "sites": [["Rb", "9d", 0.5, 0, 0.5], ["Sc", "9e", 0.5, 0, 0], ["U", "3a", 0, 0, 0], ["S", "6c", 0, 0, 0.2726], ["S", "18h", 0.161, 0.839, 0.6046]], "relaxed_in": "r²SCAN+rVV10", "starting_structure": "a calculated one from the Alexandria database"}, "ground_state": {"method": "r²SCAN+rVV10", "program": "our DFT code", "energy_above_hull_meV_per_atom": 4, "magnetic_order": "antiferromagnetic"}, "notes_on_the_results": {"notes": ["Part of Sc 3d lies far down, among the s bands, which pull its lower mark down to −9.5 eV, and can pull its centre too, which comes out at −3.40 eV, so neither is given as a value.", "Part of U 6d lies far down, among the s bands, which pull its lower mark down to −12.9 eV, and can pull its centre too, which comes out at −5.25 eV, so neither is given as a value.", "The highest energy at which Rb 4p holds most of the states is −11.11 eV, and the next band begins 6.25 eV above that.", "The remaining notes are on the crystal's structure and ground state.", "A distortion to a lower symmetry strains the crystal by up to 0.3%, which is averaged out in the structure that is given."]}, "run_times": {"this_property": ["Our DFT code, r²SCAN+rVV10 single point with density of states, with its SCF unconverged (30 atoms, 60 k-points, 320-point k-mesh for the density of states, spin-polarised): 13 min on 16 vCPUs (Intel Xeon).", "Our DFT code, r²SCAN+rVV10 single point with density of states (30 atoms, 60 k-points, 320-point k-mesh for the density of states, spin-polarised): 24 min on 32 vCPUs (Intel Xeon).", "Together these used 16 vCPU-hours."]}}